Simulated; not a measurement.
{"formula": "ErRu2Ge2", "space_group": "I4/mmm", "property": "plasma frequency and Fermi velocity", "method": {"name": "r²SCAN", "program": "Our DFT code and BoltzTraP2 26.3.1", "known_error": "In our tests on 28 metals, its plasma frequencies missed the measured ones by 13% in the median and were mostly too high, most of all in the magnets Fe and FeSn, at 1.7 and 2.6 times the measured."}, "notes": ["BoltzTraP2 interpolated the bands from 264 irreducible k-points. The sums over the Fermi surface are at 300 K, without spin–orbit coupling. The plasma frequency is Drude's, unscreened. All electrons are taken to have one mean free path λ, which isn't calculated. Correlations that make electrons heavier are left out.", "The remaining notes are on the crystal's structure and ground state.", "Er is calculated as trivalent, with its 4f electrons held in the core, so their moment and levels are left out. Its PAW file is pslibrary's, regenerated with an added f projector that was set by agreement with VASP."], "structure": {"cell": {"a": 4.23, "c": 9.722}, "sites": [["Er", "2a", 0, 0, 0], ["Ru", "4d", 0, 0.5, 0.25], ["Ge", "4e", 0, 0, 0.3698]], "relaxed_in": "r²SCAN", "starting_structure": "a calculated one from the Materials Project"}, "values": {"plasma_frequency_eV": 4.37, "rms_fermi_velocity_1e5_m_per_s": 5.58, "resistivity_times_mean_free_path_1e-16_ohm_m2": 15.0, "lowest_plasma_frequency_eV": 3.82, "highest_plasma_frequency_eV": 5.31, "resistivity_times_mean_free_path_along_best_axis_1e-16_ohm_m2": 10.6, "resistivity_times_mean_free_path_along_worst_axis_1e-16_ohm_m2": 19.0}, "ground_state": {"method": "r²SCAN", "program": "our DFT code", "energy_above_hull_meV_per_atom": 0, "magnetic_order_without_4f_moments": "none"}, "notes_on_the_results": {"notes": ["The plasma frequency is 3.82 eV in the ab plane and 5.31 along c, with a root mean square of 4.37.", "The resistivity times λ is 19.0 × 10⁻¹⁶ Ω m² in the ab plane and 10.6 along c, with a harmonic mean of 15.0."]}, "run_times": {"this_property": ["Our DFT code, r²SCAN single point with band energies, 3 runs (5 atoms, 512 k-points): from 10 s (bands at 89 k-points) to 16 s (bands at 320 k-points) on 4 vCPUs (AMD EPYC), summing to 40 s.", "BoltzTraP2, band interpolation and Boltzmann transport, 2 runs (5 atoms, 5 bands): 9 s (89 irreducible k-points) and 10 s (264 irreducible k-points) on 4 vCPUs (Intel Xeon).", "Together these used 3.9 vCPU-minutes."]}}